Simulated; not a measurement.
{"formula": "Ba5ZnIn2", "space_group": "Pbam", "property": "orbital make-up of the electronic states", "method": {"name": "r²SCAN, with Löwdin's projections of the states", "program": "our DFT code", "known_error": "In our tests on 61 crystals, our DFT code and VASP agreed within 0.05 eV on a centre and 1 point on a share nine times in ten, but another choice of orbitals often changes a share by 10 to 60% of itself, and typically moves a centre by 0.1 eV, or by 0.3 for an early metal's d and 0.7 for a metal's p."}, "notes": ["Our DFT code projects the states on free atoms' orbitals, made orthogonal by Löwdin's method, and our own script averages over energy, so counts and shares are approximate.", "A shell's centre is the mean energy of the middle 80% of its filled states, over all its element's atoms, and its marks are the means around their 10% and 90% points. Its count includes its share of the bonds, so a formally empty shell has one too.", "In our tests against measurement (in arXiv:1505.05245 and arXiv:2007.11150), r²SCAN put the d states of Zn and Cd 1.6 to 3.2 eV too high.", "Energies are from the Fermi level, and states are counted down to −17 eV. A shell may have gaps between its marks, so its centre is a mean and needn't be a level. Weight in a distant band can pull a mark far out, and the centre too.", "Densities of states are of both spins, and are converged to about 5%, except beside narrow peaks and in dips. Those at the Fermi level are averaged over about 0.1 eV, so beside a steep edge they take in its tail.", "The rest of the states lies in shells that aren't named, such as most elements' outer s, or in no orbital, as between the atoms. Most metals' empty p shells aren't projected on, so their neighbours' counts and shares take in part of that weight.", "The empty d shell of Ba is projected on for the shares, and not for the counts.", "The d shell of Ba is wide enough to take in part of the neighbours' states, so its weight at the Fermi level can be too high.", "These states are calculated without spin–orbit coupling, which would split Ba 5p and In 5p."], "structure": {"cell": {"a": 7.683, "b": 14.378, "c": 6.039}, "sites": [["Ba", "2a", 0, 0, 0], ["Ba", "4g", 0.1485, 0.2869, 0], ["Ba", "4h", 0.1584, 0.6084, 0.5], ["Zn", "2c", 0, 0.5, 0], ["In", "4h", 0.1297, 0.8733, 0.5]], "relaxed_in": "r²SCAN", "starting_structure": "a calculated one from the Alexandria database"}, "values": {"filled_shells": {"Ba 5p": {"electrons_per_atom": 6.0, "centre_eV": -14.36, "lower_mark_eV": -14.7, "upper_mark_eV": -14.1}, "Zn 3d": {"electrons_per_atom": 10.0, "centre_eV": -7.27, "lower_mark_eV": -7.4, "upper_mark_eV": -7.2}, "In 5s": {"electrons_per_atom": 1.7, "centre_eV": -4.92, "lower_mark_eV": -5.4, "upper_mark_eV": -3.9}, "In 5p": {"electrons_per_atom": 3.2, "centre_eV": -0.83, "lower_mark_eV": -3.0, "upper_mark_eV": -0.2}}, "states_at_the_fermi_level_per_eV_per_atom": 0.56, "mean_states_per_eV_per_atom_in_ranges_from_the_fermi_level": {"−1.5 to 0 eV": 0.91, "−0.3 to 0 eV": 0.77, "0 to 0.3 eV": 0.87, "0 to 1.5 eV": 0.98}, "shares_at_the_fermi_level_percent": {"Ba 5d": 57, "In 5p": 28, "In 5s": 1, "the rest": 14}, "states_at_the_fermi_level_per_eV_per_atom_of_its_element": {"Ba 5d": 0.52, "Zn 3d": 0.005, "In 5s": 0.022, "In 5p": 0.62}}, "ground_state": {"method": "r²SCAN", "program": "our DFT code", "energy_above_hull_meV_per_atom": 56, "magnetic_order": "none"}, "notes_on_the_results": {"notes": ["Within 1.5 eV of the Fermi level the density of states, per eV and atom and averaged over about 0.1 eV, is highest (1.54) at +1.40 eV. Within 1.5 eV of the Fermi level it is lowest (0.56) at the Fermi level."]}, "run_times": {"this_property": ["Our DFT code, r²SCAN single point with density of states, 2 runs (16 atoms, 90 k-points, 495-point k-mesh for the density of states): 70 to 98 s each on 16 vCPUs (AMD EPYC).", "Of these, the runs added for the analysis of the shells (methods run: r²SCAN) used 19 vCPU-minutes.", "Of these, the runs added for the analysis of the Fermi level (methods run: r²SCAN) used 26 vCPU-minutes.", "A calculation may also rest on runs that weren't added for it."]}}